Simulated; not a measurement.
{"formula": "Y2CuGe4O12", "space_group": "P-1", "property": "electronic permittivity and Born charges", "method": {"name": "HSE06 perturbation theory, with the ions held, on the structure from r²SCAN, in its magnetic order", "program": "dft", "known_error": "In our tests of HSE06 on 15 magnetic insulators, beside four in which it gave no value or didn't finish, the electronic permittivity was typically 6% from the measured one, and no crystal's mean error was much over 10%, except in two compounds of Eu, whose values were 20 and 51% too high."}, "notes": ["The indices and the reflectance, at normal incidence, hold well below the gap and above the vibrations, and the polarisability is by Clausius and Mossotti's relation. A single permittivity is a mean over directions, and the single index and the reflectance follow from the mean electronic permittivity. The principal indices are listed lowest first, and the birefringence is their spread.", "Tensors have x along a and y in the plane of a and b, and a Born tensor is that of the atom at its site's listed position, with a row for each direction of the field. An element's sites are numbered in the structure's order.", "The structure's stability wasn't tested in HSE06.", "The remaining notes are on the crystal's structure and ground state.", "r²SCAN can choose the wrong magnetic order, or give one to a crystal that really has none."], "caution": "The crystal's structure or ground state is in some doubt; see the notes after the results.", "structure": {"cell": {"a": 4.921, "b": 7.207, "c": 7.931, "alpha": 66.37, "beta": 87.04, "gamma": 77.26}, "sites": [["Y", "2i", 0.0462, 0.7693, 0.4522], ["Cu", "1a", 0, 0, 0], ["Ge", "2i", 0.4201, 0.3829, 0.7954], ["Ge", "2i", 0.4597, 0.1673, 0.2221], ["O", "2i", 0.2168, 0.4232, 0.6074], ["O", "2i", 0.2272, 0.0656, 0.388], ["O", "2i", 0.2532, 0.7743, 0.1916], ["O", "2i", 0.2483, 0.0067, 0.7982], ["O", "2i", 0.2654, 0.3049, 0.0102], ["O", "2i", 0.4163, 0.6551, 0.7142]], "relaxed_in": "r²SCAN", "starting_structure": "a calculated one from the Open Quantum Materials Database"}, "values": {"electronic_permittivity": 3.22, "refractive_index": 1.79, "principal_refractive_indices": [1.753, 1.806, 1.823], "birefringence": 0.071, "reflectance_below_the_gap": 0.081, "electronic_polarisability_Å3_per_formula_unit": 25.5, "electronic_permittivity_tensor": [[3.14, -0.1, 0.01], [-0.1, 3.21, -0.03], [0.01, -0.03, 3.31]], "born_charges_e": [{"site": "Y", "mean": 3.81, "tensor": [[3.59, 0.01, 0.06], [0.06, 3.98, 0.01], [0.17, 0.03, 3.85]]}, {"site": "Cu", "mean": 2.03, "tensor": [[2.15, -0.47, -0.06], [-0.6, 1.62, -0.07], [-0.11, -0.15, 2.33]]}, {"site": "Ge1", "mean": 3.4, "tensor": [[3.03, -0.04, 0.28], [-0.14, 3.67, -0.46], [-0.05, -0.1, 3.5]]}, {"site": "Ge2", "mean": 3.45, "tensor": [[3.29, -0.04, -0.28], [0.15, 3.47, 0.31], [0.02, 0.03, 3.59]]}, {"site": "O1", "mean": -2.02, "tensor": [[-1.97, -0.32, -0.68], [-0.37, -2.15, 0.15], [-0.57, 0.25, -1.94]]}, {"site": "O2", "mean": -2.08, "tensor": [[-2.16, -0.08, 0.8], [-0.14, -2.04, -0.13], [0.73, -0.24, -2.04]]}, {"site": "O3", "mean": -1.9, "tensor": [[-2.01, 0.73, 0.02], [0.76, -1.77, 0.02], [-0.01, 0.05, -1.94]]}, {"site": "O4", "mean": -1.89, "tensor": [[-1.94, 0.58, 0.08], [0.71, -1.86, -0.05], [0.06, -0.06, -1.88]]}, {"site": "O5", "mean": -1.8, "tensor": [[-1.36, -0.04, -0.02], [-0.06, -1.26, 0.08], [-0.03, 0.08, -2.77]]}, {"site": "O6", "mean": -1.99, "tensor": [[-1.56, -0.58, -0.22], [-0.68, -2.86, 0.1], [-0.26, 0.05, -1.54]]}]}, "ground_state": {"method": "r²SCAN", "program": "dft", "energy_above_hull_meV_per_atom": 25, "magnetic_order": "ferromagnetic", "kind_of_order_is_decided_in_this_method": false}, "notes_on_the_results": {"notes": ["The remaining notes are on the crystal's structure and ground state.", "The magnetic order is undecided, since the lowest states are too close to rank with confidence.", "The gap depends on the order: in r²SCAN and on the same k-points, another state, with opposed spins and no net moment, has a gap that is 0.08 eV wider.", "Without a U, the gap in r²SCAN of a compound with moments on an open d shell can be several times too narrow."]}, "run_times": {"this_property": ["HSE06 single point (19 atoms, 24 k-points, spin-polarised): 33 s on 16 vCPUs (AMD EPYC).", "HSE06 DFPT permittivity and Born charges with their ground state (19 atoms, 24 k-points, further k-points of its own for the field's response, spin-polarised): 6.2 min on 32 vCPUs (AMD EPYC).", "Together these used 3.4 vCPU-hours."]}}